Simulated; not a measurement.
{"formula": "Rb3Ac2NpS6", "space_group": "C2/m", "property": "band gap", "method": {"name": "HSE06, without phonons or spin–orbit coupling", "program": "dft", "known_error": "We have no test on such magnets, and in our tests on four magnetic dioxides of actinides HSE06 missed the measured gap by 0.3 eV on average."}, "notes": ["Whether the gap is direct is judged in the zone of the magnetic cell, which is twice as large as the crystal's primitive cell and folds its bands.", "Spin–orbit coupling, which is left out, splits a partly filled f shell, and may change this gap markedly.", "The remaining notes are on the crystal's structure and ground state.", "A partly filled 5f shell has several states in r²SCAN, and a calculation can end in one that is up to 0.1 eV per atom above the lowest, with another gap and another ranking of the magnetic orders.", "The ground state's moments on neptunium are the spins alone, without the orbital moments that spin–orbit coupling brings. The real moments on neptunium, and their order, may be quite different, or they may vanish.", "r²SCAN puts the filled 5f levels of neptunium too high and the empty ones too low, so the real gap may be much wider than r²SCAN's.", "r²SCAN+rVV10 can choose the wrong magnetic order, or give one to a crystal that really has none."], "values": {"band_gap_eV": 2.33, "gap_type": "indirect, but nearly direct", "least_direct_gap_eV": 2.34, "band_gap_with_spin_orbit_eV": null}, "structure": {"cell": {"a": 7.538, "b": 13.056, "c": 8.016, "beta": 108.29}, "sites": [["Rb", "2a", 0, 0, 0], ["Rb", "4g", 0, 0.3323, 0], ["Ac", "4h", 0, 0.1666, 0.5], ["Np", "2d", 0, 0.5, 0.5], ["S", "4i", 0.2477, 0, 0.7033], ["S", "8j", 0.2279, 0.3399, 0.7033]], "relaxed_in": "r²SCAN+rVV10", "starting_structure": "a calculated one from the Alexandria database"}, "ground_state": {"method": "r²SCAN+rVV10", "program": "dft", "energy_above_hull_meV_per_atom": 6, "band_gap_eV": 1.4, "band_gap_with_spin_orbit_eV": 1.15, "magnetic_order": "antiferromagnetic"}, "notes_on_the_results": {"notes": ["HSE06 with spin–orbit coupling isn't set up here for magnets. The change that the coupling makes in r²SCAN+rVV10 would leave a gap of 2.08 eV, but what it does to this partly filled shell there needn't hold in HSE06.", "The remaining notes are on the crystal's structure and ground state.", "The spins lie 7.5 Å or more apart and hardly couple, so they would be paramagnetic at all but the lowest temperatures."]}, "run_times": {"this_property": ["HSE06 single point with band energies, 2 runs (24 atoms, 8 k-points, bands at 2 k-points, spin-polarised): 15 to 29 min each on 32 vCPUs (Intel Xeon).", "PBEsol+U single point, 2 runs (24 atoms, 4 k-points, spin-polarised): 48 s to 2.4 min each on 4 vCPUs (Intel Xeon).", "PBEsol+U single point (24 atoms, 4 k-points, spin-polarised): 3.0 min on 16 vCPUs (Intel Xeon).", "PBEsol+U search for the lowest filling of the orbitals (24 atoms, 4 k-points, spin-polarised, light settings): 89 s on 4 vCPUs (Intel Xeon).", "Together these used 25 vCPU-hours."]}}